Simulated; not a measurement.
{"formula": "Sr3RuO6", "space_group": "P2_1/c", "property": "Mössbauer parameters", "of": {"nucleus": "99Ru"}, "method": {"name": "r²SCAN", "program": "dft", "known_error": "In our tests its isomer shifts missed 11 measured ones by 0.06 mm/s on average, of a range of 1.9."}, "notes": ["The parameters are for atoms at rest. Velocities are for the γ ray of 89.4 keV. The coupling is eQVzz, for the excited level's tabulated quadrupole moment Q of +231 mb (Stone, IAEA, INDC(NDS)-0833, 2021).", "The hyperfine field rests on the calculated magnetic order, leaves out its orbital and dipolar parts, which can be as large, and isn't given as a value. In our tests on two oxides, with parallel spins, it was 0.9 and 2.9 times the measured one.", "The isomer shift is against Ru metal, from the density at the nucleus by a straight line that is fitted to the measured shifts of 11 sites. Four of those are complex ions, which we calculated in salts of our own choice. We haven't compared this nucleus's calculated couplings with measured ones.", "The gradients are those of the magnetic state, whose order, uneven filling of the orbitals or slight distortion can give a site a gradient or an asymmetry that the structure's symmetry forbids.", "The gradient at Ru depends on how its open d shell is filled, which spin–orbit coupling, left out here, can change. In our tests on four salts of Fe with nearly degenerate d orbitals, the splittings were mostly 1.6 to 3 times too large.", "The remaining notes are on the crystal's structure and ground state.", "Without a U, r²SCAN can turn an insulating oxide or halide with moments into a metal.", "r²SCAN can give a metal moments that are too large, or that the real one lacks, and can choose the wrong order."], "caution": "The crystal's structure or ground state is in some doubt; see the notes after the results.", "values": {"sites": {"Ru": {"isomer_shift_mm_per_s": 0.32, "quadrupole_coupling_mm_per_s": -0.76, "Vzz_1e21_V_per_m2": -9.79, "asymmetry": 0.07, "Vzz_axis": "at 63° to its shortest bond (to O)", "contact_hyperfine_field_T": null}}}, "structure": {"cell": {"a": 5.813, "b": 6.035, "c": 10.092, "beta": 124.73}, "sites": [["Sr", "2a", 0, 0, 0], ["Sr", "4e", 0.2643, 0.0551, 0.7475], ["Ru", "2d", 0.5, 0, 0.5], ["O", "4e", 0.1832, 0.0386, 0.2824], ["O", "4e", 0.2809, 0.6779, 0.0491], ["O", "4e", 0.3927, 0.2372, 0.06]], "relaxed_in": "r²SCAN", "starting_structure": "a calculated one from the Open Quantum Materials Database"}, "ground_state": {"method": "r²SCAN", "program": "dft", "energy_above_hull_meV_per_atom": 25, "magnetic_order": "ferromagnetic", "kind_of_order_is_decided_in_this_method": false}, "notes_on_the_results": {"notes": ["At Ru the calculation gives a contact hyperfine field of −35.8 T, counted as positive along the crystal's net spin moment.", "By Löwdin's projections, Ru's d orbitals hold 5.87 electrons, and dxy + dx²−y² − (dxz + dyz)/2 − dz² is −0.20, with z along the axis of Vzz. These counts move charge from anions to cations, so they compare only between sites with like neighbours, and to about 0.03 electron. A positive imbalance makes Vzz more positive, but uneven p orbitals, which aren't counted, often outweigh it.", "The remaining notes are on the crystal's structure and ground state.", "The crystal lies 25 meV per atom above another structure of this formula, one built by analogy with a form of Sr₃WO₆, in space group P1.", "The magnetic order is undecided, since the lowest states are too close to rank with confidence.", "The ground state leaves out spin–orbit coupling, which is strong on Ru, and can change or remove the moments, and with them the order and any gap."]}, "run_times": {"this_property": ["r²SCAN single point with electric field gradients, 2 runs (20 atoms, spin-polarised): 60 s (288 k-points) and 2.3 min (640 k-points) on 16 vCPUs (AMD EPYC).", "r²SCAN single point (20 atoms, 300 k-points, spin-polarised): 75 s on 16 vCPUs (AMD EPYC).", "Together these used 72 vCPU-minutes."]}}